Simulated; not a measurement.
{"property": "adsorption energy", "adsorbate": "BCl3", "adsorbate_name": "boron trichloride", "adsorbate_formula": "BCl3", "surface": "bare C54-TiSi₂(001)", "series": ["Adsorption of chlorinating gases on bare C54-TiSi₂(001), changing the gas", "Adsorption of compounds of B on bare C54-TiSi₂(001), changing the ligands", "Adsorption of the compounds MCl3 on bare C54-TiSi₂(001), changing the central atom M", "Adsorption of BCl3 on bare silicides and aluminides, changing the compound"], "definition": "The energy of the slab with one adsorbate, less those of the relaxed clean slab and the free adsorbate, so that a negative one means binding. It has no zero-point, thermal or spin–orbit term.", "method": "Plane-wave PAW DFT, with a dipole correction and Gaussian smearing of 0.2 eV, extrapolated to none. r²SCAN+rVV10 relaxed the slabs at a cutoff of 570 eV with a shifted 2×2 mesh, and their energies are single points with a Γ-centred 3×3 mesh. rev-vdW-DF2, vdW-DF2 and optB88-vdW each relaxed the lowest structure and its references again, with no search of its own (so a looser form may be lower in it) and with the slab scaled to its own lattice, at 510 eV (570 for vdW-DF2 and optB88-vdW). The free adsorbate is in a box, at Γ with 0.01 eV of smearing. The DFT code's cutoffs are the middle of a smooth edge, and its single points have its search for lower electronic states. The slab's runs have no spin.", "slab": "The slab was cut from the bulk crystal, with 4 atomic layers. The lowest 2 are held at the bulk's places. Its cell has 32 Ti and 64 Si, and one adsorbate on one side, which is 0.64 per nm².", "search": "The learned potential PET-MAD with D3 and another learned potential proposed poses from 208 starts and 48 further moves. DFT took a few steps in 8 trials, and went on to relax 2. The search was for the whole molecule, and didn't look for its reactions, whose products may lie much lower. Starts were put in contact, so a barrier may lie between the gas and a structure here.", "known_errors": "This sort of face wasn't checked against measurements. On others r²SCAN+rVV10 mostly bound small adsorbates too strongly, with mean errors of 23% for atoms, radicals and CO on bare metals, 31% for other molecules there and 41% on bare conducting compounds. Against the RPA on its own structures, on Cu, Ru, Mo and TiN, r²SCAN+rVV10 bound molecules more strongly by 0.42 eV on average (44%, in 38 cases), and atoms and radicals by 0.45 eV (12%, in 17). rev-vdW-DF2 did so by 21% and 13%. In 70 random cases, two searches that were at least as thorough as this one differed by over 0.05 eV in five (by up to 1.2 eV, or about 50%), and in a sixth only one of them found a minimum with the molecule whole. So a lower structure is missed in a few per cent or more. In 25 cases, 1.3 to 2 times the area moved the energy by 0.02 eV on average (1%), and 0.19 at most. On ten metallic faces two more held layers moved CO's and O's energies by 0.06 eV on average (2%), and by 0.13 at most.", "notes": ["This four-layer slab takes a slight (2×1) distortion, which is calculated and not a measured one.", "The energies here count from a higher, metastable form."], "adsorption_energy_eV": {"r²SCAN+rVV10": -2.47, "rev-vdW-DF2": -2.38, "vdW-DF2": null, "optB88-vdW": -2.39}, "why_null": {"vdW-DF2": "The slab doesn't keep its form in that functional, where atoms of the clean one moved by up to 1.0 Å."}, "agreement": "The 3 functionals agree on the sign. They span 0.09 eV, or 4% of r²SCAN+rVV10's value.", "log10_of_the_desorption_rate_per_s": {"about": "Only an estimate, which takes the binding energy for the barrier. Its prefactor of 1e16 per second is assumed, and could be off by two or three powers of ten. Each 0.1 eV of error in the energy is about another, and r²SCAN+rVV10 mostly binds too strongly, so the true rate is probably higher, and may lie outside the range. A reaction may come first.", "150 °C": {"r²SCAN+rVV10": -13, "range_over_the_functionals": [-13, -12]}, "300 °C": {"r²SCAN+rVV10": -6, "range_over_the_functionals": [-6, -5]}}, "in_r²SCAN+rVV10": {"geometry": {"about": "A bond here is a distance within 0.4 Å of the sum of two covalent radii, or 0.3 Å with H.", "binding": "3 of its Cl are each bonded to 1 Ti of the surface; its B is bonded to 1 Si of the surface.", "bonds_to_the_surface": {"adsorbate Cl (which had bonds to 1 B) to surface Ti": {"ang": [2.61, 2.62, 2.79], "bond_index_ICOBI": [0.3, 0.3, 0.23]}, "adsorbate B (which had bonds to 3 Cl) to surface Si": {"ang": [2.01], "bond_index_ICOBI": [0.85]}}, "height_of_its_lowest_B_over_the_outermost_Si_and_Ti_ang": 1.99, "its_most_changed_bonds_free_and_adsorbed_ang": {"B–Cl": [[1.739, 1.911], [1.739, 1.904], [1.739, 1.899]]}, "angles_free_and_adsorbed_deg": {"at its bonded B": [[120.0, 120.0, 120.0], [109.3, 110.6, 110.6]]}, "largest_move_in_the_slab_but_for_H_ang": {"Ti": 0.15}, "shortest_distance_to_its_periodic_images_ang": 9.67}, "parts_of_the_energy_eV": {"straining_the_slab": 0.28, "straining_the_adsorbate": 1.86, "joining_the_two_in_those_shapes": -4.61}, "rVV10's_term_within_the_whole_eV": -0.41, "bader_charges_e": {"net_on_the_adsorbate's_atoms": -1.32, "at_its_closest_bonds_before_and_after": {"adsorbate B (which had bonds to 3 Cl)": [2.12, 0.8], "surface Si": [-0.66, 0.09], "adsorbate Cl (which had bonds to 1 B)": [-0.71, -0.71], "surface Ti": [1.23, 1.32]}}, "dipole_of_the_free_adsorbate_debye": 0.0, "work_function_clean_and_covered_eV": [3.84, 4.1], "d_band_centre_of_the_clean_site_from_the_fermi_level_eV": {"Ti": 0.96}, "vibrations": {"about": "Harmonic and unscaled. The slab is fixed but for atoms bonded to the adsorbate (unless 6.5 or more times as heavy as their partner), so some modes are partly the slab's. The zero-point change is with all of it fixed. The adsorbed list has only modes with over 12% of their kinetic energy on the adsorbate. Modes against the surface are rough, and those under 100 cm⁻¹ aren't listed.", "free_per_cm": [956, 953, 471, 455, 254, 254], "adsorbed_per_cm": [744, 574, 558, 385, 288, 250, 238, 234, 230, 225, 221, 206, 202, 188, 171, 147, 144, 133], "change_of_zero_point_energy_on_adsorption_eV": 0.0}, "structure": {"about": "In Å, from the slab's nearest atom, with z along the outward normal.", "cell_ang": [[12.547, 0.0, 0.0], [-1.763, 12.492, 0.0], [0.0, 0.0, 27.0]], "adsorbate": ["B 0.09 -0.21 1.99", "Cl -0.54 1.44 2.68", "Cl 1.87 -0.54 2.58", "Cl -1.04 -1.65 2.56"], "nearest_atoms_of_the_slab": ["Si 0.00 0.00 0.00", "Ti 2.73 -0.60 0.11", "Ti -1.73 -2.23 0.11", "Ti -0.88 2.49 0.12", "Si -2.56 0.26 -0.07", "Si 1.83 1.99 -0.03", "Si 1.02 -2.94 -0.09", "Si 3.57 -3.07 -0.02", "Si -0.86 -4.88 0.03", "Si 4.55 1.36 0.04"]}}, "as_the_other_functionals_relaxed_it": {"rev-vdW-DF2": {"lattice_longer_by_percent": 0.6, "bond_from_its_Cl_to_Ti_ang": 2.62}, "optB88-vdW": {"lattice_longer_by_percent": 1.0, "bond_from_its_Cl_to_Ti_ang": 2.64}}, "orbital_levels_from_the_vacuum_eV": {"about": "An empty level within 1.2 eV of the vacuum is left out.", "r²SCAN+rVV10": {"free_adsorbate": {"highest_filled": -8.0, "lowest_empty": -2.4}}}, "runs_below": "They are those on the slab with its adsorbate, and any that ran out of memory. The references' had like inputs, and are left out with their warnings. The first steps were stopped after six on purpose, which the DFT code can call a failure.", "run_times": ["relaxations with a learned potential, and not DFT (100 atoms): 23 s on one shared H100.", "search for poses with the learned potential PET-MAD-S 1.6.0 and D3 (100 atoms): 647 s on 16 vCPUs (AMD EPYC).", "r²SCAN+rVV10 first steps from several poses in the DFT code, 2 runs (100 atoms): 793 to 1,001 s each on 8 vCPUs (AMD EPYC).", "r²SCAN+rVV10 relaxation (100 atoms): 209 s on 8 vCPUs (AMD EPYC).", "r²SCAN+rVV10 forces at displaced structures, for vibrations, in the DFT code (100 atoms): 2,338 s on 8 vCPUs (AMD EPYC).", "r²SCAN+rVV10 single point (100 atoms): 556 s on 16 vCPUs (AMD EPYC).", "rev-vdW-DF2 relaxation (100 atoms): 115 s on 8 vCPUs (AMD EPYC).", "rev-vdW-DF2 single point (100 atoms): 64 s on 16 vCPUs (Intel Xeon).", "vdW-DF2 relaxation (100 atoms): 464 s on 8 vCPUs (AMD EPYC).", "vdW-DF2 single point (100 atoms): 256 s on 16 vCPUs (Intel Xeon).", "optB88-vdW relaxation (100 atoms): 149 s on 8 vCPUs (AMD EPYC).", "optB88-vdW single point (100 atoms): 53 s on 16 vCPUs (AMD EPYC)."]}